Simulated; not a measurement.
{"formula": "RhGa", "space_group": "P2_13", "property": "electric field gradients and quadrupole couplings", "method": {"name": "r²SCAN", "program": "dft", "known_error": "In our tests on 74 crystals, 83 quadrupole couplings of various elements lay typically 10% from the measured ones, and within 25% four times in five, though small ones can be far off."}, "notes": ["The gradients are for atoms at rest. Vzz is the tensor's principal value of largest size. A coupling is the size of eQVzz/h, for the isotope's tabulated quadrupole moment Q (Stone, IAEA, INDC(NDS)-0833, 2021)."], "caution": "Some of these results are doubtful; see the notes after them.", "structure": {"cell": {"a": 4.823}, "sites": [["Rh", "4a", 0.3569, 0.3569, 0.3569], ["Ga", "4a", 0.6575, 0.6575, 0.6575]], "relaxed_in": "r²SCAN", "starting_structure": "a calculated one from the Alexandria database"}, "values": {"sites": {"Rh": {"Vzz_1e21_V_per_m2": 6.27, "asymmetry": 0.0}, "Ga": {"Vzz_1e21_V_per_m2": -5.98, "asymmetry": 0.0, "Vzz_axis": "along ⟨111⟩ (towards a neighbouring Rh)", "isotope": "69Ga", "quadrupole_coupling_size_MHz": 24.7, "highest_NQR_line_MHz": 12.4}}}, "ground_state": {"method": "r²SCAN", "program": "dft", "energy_above_hull_meV_per_atom": 67, "magnetic_order": "none"}, "notes_on_the_results": {"notes": ["Among the atoms of Ga, Vzz lies along 4 different directions.", "By Löwdin's projections, Ga's p orbital along the axis of Vzz holds 0.77 electrons, and the two across it 0.67 each on average. These counts move charge from anions to cations, so they compare only between sites with like neighbours, and to about 0.03 electron. In our tests an imbalance of under 0.2 electron followed the gradient poorly.", "At Rh, a coarser mesh of k-points may change the gradient by up to a quarter, or by 0.04 × 10²¹ V/m² where it is small.", "The remaining notes are on the crystal's structure and ground state.", "The crystal lies 67 meV per atom above another structure of this formula, a measured one (COD 1540930) in space group Pm-3m."]}, "run_times": {"this_property": ["r²SCAN single point with electric field gradients (8 atoms, 3,456 k-points): 22 s on 16 vCPUs (Intel Xeon).", "r²SCAN single point with electric field gradients (8 atoms, 13×13×13 k-mesh): 49 s on 4 vCPUs (Intel Xeon).", "r²SCAN single point (8 atoms, 864 k-points): 20 s on 4 vCPUs (Intel Xeon).", "Together these used 10 vCPU-minutes."]}}